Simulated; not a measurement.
{"formula": "Ba2PdPtIn4", "space_group": "Amm2", "property": "surface energy and work function", "of": {"face": "(1 0 0)", "terminations": ["half a plane of In, with In at 0.92 Å and BaPt at 2.48 Å beneath it as cut", "half a plane of In, with BaPd at 1.56 Å beneath it as cut"]}, "method": {"name": "r²SCAN on a slab", "program": "dft", "known_error": "In our r²SCAN tests, work functions were 0.2 eV too low on average and up to 0.7 (37 faces of 16 crystals), and five elements' mean surface energies within 21% of measurement; compounds' are untested."}, "notes": ["The surface stress is rough: in our test on one face of a metal, it went from 0.8 to 1.9 N/m with the mesh and the thickness.", "The cut leaves half of one plane on each side, and a face that ends in a whole plane can have very different values.", "The cut breaks 16.7 Ba–In (3.64 to 3.76 Å), 7.4 Pd–In (2.80 to 2.84 Å), 5.6 In–In (3.12 to 3.14 Å), 3.7 Ba–Ba (4.20 Å) and 1.9 Pt–In (2.79 Å) bonds per nm², for the two new faces together.", "The slab's two sides differ, so its energy and stress are their means, and any pair of numbers is in the order of the terminations.", "The slab is bare and stoichiometric. A learned potential (PET-OMat) chose its cut and starting positions, from which r²SCAN relaxed it, with its middle held. A reconstruction may have been missed, and no other thickness was tried.", "The values leave out spin–orbit coupling."], "structure": {"cell": {"a": 8.077, "b": 4.546, "c": 11.853}, "sites": [["Ba", "2a", 0, 0, 0], ["Ba", "2b", 0.5, 0, 0.0973], ["Pd", "2a", 0, 0, 0.2722], ["Pt", "2b", 0.5, 0, 0.8229], ["In", "4c", 0.1933, 0, 0.7152], ["In", "4c", 0.3075, 0, 0.3804]], "relaxed_in": "r²SCAN", "starting_structure": "a calculated one from the Open Quantum Materials Database", "slab": {"atoms": 32, "thickness_A": 16.2, "surface_cell": {"a": 6.35, "b": 9.03, "gamma": 70.0}}}, "values": {"mean_surface_energy_J_per_m2": 0.84, "work_function_eV": [4.19, 3.35], "mean_tensile_surface_stress_averaged_over_directions_N_per_m": 0.5, "outer_atoms_move_out_from_slab_middle_A": [{"In": -0.04}, {"In": -0.19}]}, "ground_state": {"method": "r²SCAN", "program": "dft", "energy_above_hull_meV_per_atom": 3, "magnetic_order": "none"}, "notes_on_the_results": {"notes": ["Another cut of this face gives 0.82 J/m², as the mean of its two sides.", "Another cut of this face gives 0.89 J/m²."]}, "run_times": {"this_property": ["The learned potential PET-OMat, first guess at the structure, which DFT may not use (8 atoms): 11 s on 4 vCPUs (Intel Xeon).", "The learned potential PET-OMat, screening and relaxations of candidate slabs, 3 runs (at most 112 atoms): from 24 s (1 face) to 1.8 min (13 faces) on 16 vCPUs (Intel Xeon), summing to 2.6 min.", "r²SCAN relaxation in a fixed cell, 6 runs (cell with vacuum): from 29 s (16 atoms, 64 k-points, 5 steps) to 1.9 min (40 atoms, 20 k-points, 6 steps) on 16 vCPUs, summing to 7.2 min.", "r²SCAN single point, 11 runs: from 20 s (8 atoms, 1,296 k-points) to 83 s (48 atoms, 42 k-points, cell with vacuum) on 16 vCPUs, summing to 9.6 min.", "Together these used 5.2 vCPU-hours.", "These runs were for 6 cuts of its faces together."]}}